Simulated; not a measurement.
{"property": "formation energy and charge levels of a defect in a 2D semiconductor or insulator", "host": "monolayer PtS₂ (1T)", "formula": "PtS2", "defect": "Pt on a site of S beside a vacancy on a site of S across the layer", "symbol": "Pt_S–v_S(across)", "series": ["Atoms on a site of S, beside a vacancy on a site of S across the layer, in monolayer PtS₂, with what is put in changing", "Monolayers with Pt on the site of an anion beside a vacancy on the site of an anion across the layer, with the host changing"], "method": "Plane-wave PAW DFT in our DFT code, on a free-standing monolayer that repeats only in its plane, with no symmetry and no vibrations. r²SCAN+rVV10 made 68 rough relaxations in a cell of 36 sites at one k-point, from different sites, remade bonds, random moves and net spins, and from the lowest neutral shapes among 120 relaxations in a learned potential. The search had no starts from the learned potential PET-MAD. In 3,051 other cases its starts gave a neutral form over 0.1 eV (4% of a typical gap) below the other first starts' in 1.0%, and such a form of another defect in 2.4%. That test covered only neutral states. r²SCAN+rVV10 relaxed the lowest few at each charge in the main cell of 75 sites at Γ, and HSE06, which has no dispersion here, relaxed the lowest few of those, and each charge's shape at the next. r²SCAN+rVV10 also tried HSE06's lowest. rev-vdW-DF2 relaxed only r²SCAN+rVV10's lowest, or failing that HSE06's. Each of these three functionals has its own lattice, which is held. Forces were brought under 0.025 eV/Å. The charges from −2 to +2 were tried. The screened hybrid is a single point on HSE06's structure. It is r²SCAN with a share of exact exchange that follows the sheet's calculated screening, from 7% at short range to 100% at long range. Spin–orbit coupling is only in the values that name it, which are single points with any moment along the normal. Each listed charge's lowest state in the main cell was tested by our DFT code's search for lower electronic states. A charged cell is corrected to a lone defect by our own form of the dielectric-slab correction (after Komsa and others, Phys. Rev. X 4, 031044), with r²SCAN+rVV10's static polarisabilities and the far atoms' potentials.", "lab_check_and_known_error": "This kind missed its lab check for levels, sites and ionisation energies, and passed it for the type of doping. The levels were measured by tunnelling in Mo and W dichalcogenides on substrates, while these sheets are free, and are themselves uncertain by 0.1 to 0.35 eV. With spin–orbit shifts added, HSE06's one-electron levels missed 21 measured depths by 0.30 eV on average (14% of the gap, against a mark of 10%), mostly by being shallower, and ordered 87% of clearly different pairs rightly. Its charge transition levels missed 12 by 0.29 eV (15%), the screened hybrid's by 0.27 (14%), and both ordered only 55% rightly. HSE06 had the measured type of doping in 24 of 26 cases, and the site, shape or spin in 10 of 14, some of them measured on thicker crystals, and two hosts' ionisation energies missed by 3% on average. Before doubtful measurements were set aside those were 25 of 29, 10 of 15 and, for three hosts, 6%. No formation energy was checked against a measurement. In r²SCAN+rVV10, and mostly in Mo and W dichalcogenides, a cell about twice as large moved formation energies and levels by 0.02 eV on average (under 1% of the mean energy or gap), though a shallow carrier's can move by 0.2. In that functional VASP repeated 49 formation energies to 0.02 eV on average (0.7% of their mean size), and 99 levels to under 0.01 eV (0.3% of the gap). In 59 cases from across this kind, a search with three times the starts found an HSE06 state that was over 0.1 eV lower (4% of a typical gap) at 10 of 195 charges, by up to 0.85 eV, though at none in a Mo or W dichalcogenide.", "definitions": "A defect counts as named while its guests stay near their sites and no other atom leaves its own by most of a bond. Other defects of the same atoms, such as swaps, weren't searched in full. Charge transition levels are thermodynamic, between the lowest shapes and spins found at each charge, and include the weakly screened energy of charging a sheet in vacuum. Of the band gaps, only the screened hybrid's and G₀W₀'s have that energy too, so a level just beyond another method's edge (a negative depth) can be inside a free sheet's gap. The screened hybrid's depths can be a few tenths of an eV too large, as its gap is mostly wider than G₀W₀'s and lacks spin–orbit coupling. A substrate or a dielectric would narrow the gap, and make donors and acceptors shallower. A carrier spreads over the cell if its mean weight on the outer half of the atoms is over 60% of that on all. A charge that is only such a carrier isn't counted, and a method that doesn't hold a charge has no value for its levels. A defect that is positive at mid-gap acts as a donor, and one that is negative as an acceptor, while a neutral one may still be a deep trap. There two charges are given where a level lies within 0.1 eV, and a neutral defect's spread carrier counts as given up. The screening length is 2π times the in-plane polarisability. One-electron levels are Kohn–Sham eigenvalues above that method's valence band, aligned by the far atoms with no charge correction. They're among the ten bands on either side of the last filled one, less those that spread over the cell. Without spin or spin–orbit coupling each holds two electrons. HSE06's solid reservoirs have r²SCAN+rVV10's cells, which are scaled to its own minimum unless they hold layers, chains or molecules. In a limit that is rich in one of the host's elements, the monolayer sets the other's, and no further compound is considered. A method in which the monolayer is unstable against its elements has no such limits. Heights count from the bent sheet, and nearest atoms are in Å from the defect's middle, with z along the normal. Moments are Hirshfeld's. A small v is a vacancy.", "notes": ["HSE06 suits metals poorly, so its formation energies that rest on metallic Pt are less sure, though the levels don't rest on that. In HSE06, r²SCAN+rVV10 and rev-vdW-DF2 that metal has a cohesion of about 4.9, 6.1 and 5.9 eV an atom.", "Pt_S–v_S(across)(+2) fits the model of its charge poorly, so its correction is less sure.", "In HSE06 the level to the charge -2 lies well inside the conduction band, and isn't listed."], "host_values": {"lattice_constants_Å": {"HSE06": [3.525], "r²SCAN+rVV10": [3.524], "rev-vdW-DF2": [3.551]}, "bonds_in_HSE06_Å": {"Pt–S": [2.38]}, "band_gap_eV": {"HSE06": 2.69, "screened hybrid": 3.16, "r²SCAN+rVV10": 2.06, "rev-vdW-DF2": 1.76, "r²SCAN+rVV10 with spin–orbit coupling": 2.02, "G₀W₀ from r²SCAN, on HSE06's structure": 3.03}, "valence_band_from_the_vacuum_eV": {"HSE06": -7.02, "screened hybrid": -7.26, "r²SCAN+rVV10": -6.68, "rev-vdW-DF2": -6.56, "r²SCAN+rVV10 with spin–orbit coupling": -6.6}, "static_screening_length_in_r²SCAN+rVV10_Å": 37.1, "carriers_trapped_by_the_perfect_sheet": {"about": "In the same cells and methods, the sheet with no defect was searched for a pair of holes or of electrons that traps itself, from joined atoms and broken bonds, and in HSE06 for a single carrier, from a few distortions. A positive depth means that they are lower trapped than in the band, and a negative one that the state is metastable. No barrier to trapping was calculated, and none of this was checked against a measurement.", "states": [{"carriers": "an electron", "structure_in_HSE06": "No bond is made or broken. The largest moment is 0.37 μB, on Pt.", "transition": "(0/-1)", "below_the_conduction_band_eV": {"HSE06": -0.29, "screened hybrid": 0.0}}, {"carriers": "a hole", "structure_in_HSE06": "No bond is made or broken. The largest moment is 0.27 μB, on S.", "transition": "(+1/0)", "above_the_valence_band_eV": {"HSE06": -0.38}}]}, "formation_energy_eV_per_formula_unit": {"HSE06": -1.43, "r²SCAN+rVV10": -1.1, "rev-vdW-DF2": -0.99}}, "formation_energy_when_neutral_eV": {"caution": "Some of these results are doubtful; see the notes after them.", "from fcc Pt and α-S": {"HSE06": 4.27, "r²SCAN+rVV10": 4.62, "rev-vdW-DF2": 4.26}, "Pt-rich": {"HSE06": 2.83, "r²SCAN+rVV10": 3.52, "rev-vdW-DF2": 3.27}, "S-rich": {"HSE06": 5.7, "r²SCAN+rVV10": 5.72, "rev-vdW-DF2": 5.25}, "notes_on_the_results": {"caution": ["The defect overlaps its images, so this value depends on the cell's size. In r²SCAN+rVV10 it moves by +0.18 eV from Γ to the zone's boundary."]}}, "energy_to_part_it_into_its_two_neutral_defects_eV": {"HSE06": -0.47, "r²SCAN+rVV10": -0.47, "rev-vdW-DF2": -0.43}, "charge_with_the_Fermi_level_at_mid_gap": {"HSE06": "0", "screened hybrid": "0", "r²SCAN+rVV10": "0", "rev-vdW-DF2": "0"}, "charges_stable_within_the_gap": {"HSE06": [1, 0, -1], "screened hybrid": [1, 0, -1]}, "charge_transition_levels": [{"transition": "(+2/+1)", "from_the_vacuum_eV": {"HSE06": -7.38, "screened hybrid": -7.42, "r²SCAN+rVV10": -7.39, "rev-vdW-DF2": -7.34, "r²SCAN+rVV10 with spin–orbit coupling": -7.36}, "above_the_valence_band_eV": {"HSE06": -0.37, "screened hybrid": -0.16, "r²SCAN+rVV10": -0.71, "rev-vdW-DF2": -0.78, "r²SCAN+rVV10 with spin–orbit coupling": -0.76}, "below_the_conduction_band_eV": {"HSE06": 3.05, "screened hybrid": 3.32, "r²SCAN+rVV10": 2.77, "rev-vdW-DF2": 2.54, "r²SCAN+rVV10 with spin–orbit coupling": 2.78}, "notes_on_the_results": {"caution": ["In HSE06 the perfect sheet's own level for trapped holes is deeper than this one or within 0.2 eV of it, so in this step the defect holds them little better, if at all."]}}, {"transition": "(+1/0)", "from_the_vacuum_eV": {"HSE06": -6.32, "screened hybrid": -6.37, "r²SCAN+rVV10": -6.36, "rev-vdW-DF2": -6.38, "r²SCAN+rVV10 with spin–orbit coupling": -6.34}, "above_the_valence_band_eV": {"HSE06": 0.69, "screened hybrid": 0.9, "r²SCAN+rVV10": 0.32, "rev-vdW-DF2": 0.18, "r²SCAN+rVV10 with spin–orbit coupling": 0.26}, "below_the_conduction_band_eV": {"HSE06": 2.0, "screened hybrid": 2.26, "r²SCAN+rVV10": 1.75, "rev-vdW-DF2": 1.58, "r²SCAN+rVV10 with spin–orbit coupling": 1.76}}, {"transition": "(0/-1)", "from_the_vacuum_eV": {"HSE06": -5.02, "screened hybrid": -5.03, "r²SCAN+rVV10": -4.91, "rev-vdW-DF2": -4.89, "r²SCAN+rVV10 with spin–orbit coupling": -4.88}, "above_the_valence_band_eV": {"HSE06": 2.0, "screened hybrid": 2.24, "r²SCAN+rVV10": 1.77, "rev-vdW-DF2": 1.67, "r²SCAN+rVV10 with spin–orbit coupling": 1.72}, "below_the_conduction_band_eV": {"HSE06": 0.69, "screened hybrid": 0.92, "r²SCAN+rVV10": 0.29, "rev-vdW-DF2": 0.09, "r²SCAN+rVV10 with spin–orbit coupling": 0.3}}], "agreement_of_the_methods": "HSE06, r²SCAN+rVV10 and rev-vdW-DF2 agree on the sign of the formation energy from the elements, and span 0.36 eV, or 8% of the largest. HSE06, screened hybrid, r²SCAN+rVV10 and rev-vdW-DF2 agree on its charge at mid-gap. From the vacuum, the 4 functionals' (+2/+1) levels span 0.08 eV, or 3% of HSE06's gap. From the vacuum, the 4 functionals' (+1/0) levels span 0.06 eV, or 2% of HSE06's gap. From the vacuum, the 4 functionals' (0/-1) levels span 0.14 eV, or 5% of HSE06's gap.", "states": [{"charge": 2, "method": "HSE06", "net_spin_μB": 0, "structure": "One Pt lies 0.27 Å outwards from a site of S, with 3 Pt at 2.54 (×2) and 2.56 Å. A site of S is empty, and around it Pt–Pt is 3.57 (×2) and 3.62 Å, against 3.53 Å in the perfect sheet. The two sites are 3.20 Å apart.", "Bader_charges_e": ["Pt -0.03"], "one_electron_levels_in_the_gap_eV": {"HSE06": ["0.97: empty, 57% on S, 43% on Pt", "1.78: empty, 51% on Pt, 49% on S", "2.09: empty, 52% on S, 48% on Pt", "2.65: empty, 52% on Pt, 48% on S"], "r²SCAN+rVV10 with spin–orbit coupling": ["0.41 (×2): empty", "1.09 (×2): empty", "1.38 (×2): empty", "1.88 (×2): empty"]}, "charge_correction_eV": 3.19, "nearest_atoms": ["Pt -0.87 0.50 1.50", "Pt -2.65 1.53 -0.01", "Pt 0.88 1.58 0.02", "Pt -0.93 -1.55 0.02", "Pt 2.64 -1.52 0.04", "S -0.88 2.51 -1.20", "S -2.61 -0.49 -1.20", "S 0.85 -2.51 1.22", "S 2.60 0.52 1.22", "S 2.62 -3.51 -1.21", "S 4.35 -0.51 -1.21", "S 0.87 3.54 1.17", "S -2.63 -2.52 1.18", "S -4.40 0.51 1.23", "S -2.65 3.56 1.23", "S 2.62 2.54 -1.24", "S -0.89 -3.54 -1.24"]}, {"charge": 1, "method": "HSE06", "net_spin_μB": 1, "structure": "One Pt lies 0.30 Å outwards from a site of S, with 3 Pt at 2.54 Å. A site of S is empty, and around it Pt–Pt is 3.48 (×2) and 3.54 Å, against 3.53 Å in the perfect sheet. The two sites are 3.19 Å apart.", "largest_moments_μB": ["S 0.18", "Pt 0.17", "S 0.09", "S 0.09", "Pt 0.09", "Pt 0.08"], "Bader_charges_e": ["Pt -0.05"], "one_electron_levels_in_the_gap_eV": {"HSE06": ["0.58: up, filled, 59% on S, 41% on Pt", "1.79: up, empty, 53% on Pt, 47% on S", "2.00: up, empty, 51% on S, 49% on Pt", "2.68: up, empty, 52% on Pt, 48% on S", "1.26: down, empty, 54% on S, 46% on Pt", "2.04: down, empty, 53% on Pt, 47% on S", "2.44: down, empty, 53% on S, 47% on Pt"], "r²SCAN+rVV10 with spin–orbit coupling": ["0.12 (×2): filled", "0.36: filled", "0.66: empty", "1.17: empty", "1.31: empty", "1.41: empty", "1.66: empty", "1.94 (×2): empty"]}, "charge_correction_eV": 0.82, "nearest_atoms": ["Pt -0.88 0.51 1.56", "Pt -0.87 -1.54 0.06", "Pt -2.64 1.52 0.02", "Pt 0.90 1.52 0.06", "Pt 2.61 -1.50 0.07", "S -0.86 2.48 -1.18", "S -2.58 -0.50 -1.18", "S 0.87 -2.52 1.27", "S 2.62 0.51 1.27", "S 2.61 -3.51 -1.19", "S 4.35 -0.51 -1.19", "S -0.86 -3.53 -1.22", "S 0.88 3.52 1.20", "S 2.63 2.51 -1.22", "S -2.61 -2.53 1.20", "S -2.63 3.55 1.24", "S -4.39 0.50 1.24"]}, {"charge": 0, "method": "HSE06", "net_spin_μB": 0, "structure": "One Pt lies 0.34 Å outwards from a site of S, with 3 Pt at 2.54 Å. A site of S is empty, and around it Pt–Pt is 3.39 (×2) and 3.43 Å, against 3.53 Å in the perfect sheet. The two sites are 3.20 Å apart.", "Bader_charges_e": ["Pt -0.07"], "one_electron_levels_in_the_gap_eV": {"HSE06": ["0.89: filled, 57% on S, 43% on Pt", "2.07: empty, 54% on Pt, 46% on S", "2.36: empty, 52% on S, 48% on Pt"], "r²SCAN+rVV10 with spin–orbit coupling": ["0.27 (×2): filled", "0.63 (×2): filled", "1.44 (×2): empty", "1.71 (×2): empty", "1.99 (×2): empty"]}, "nearest_atoms": ["Pt -0.90 0.52 1.62", "Pt -0.80 -1.52 0.10", "Pt 0.91 1.45 0.10", "Pt -2.62 1.52 0.04", "Pt 2.59 -1.49 0.11", "S -0.84 2.44 -1.16", "S -2.53 -0.50 -1.16", "S 0.89 -2.53 1.31", "S 2.64 0.49 1.31", "S 4.35 -0.51 -1.17", "S 2.61 -3.51 -1.17", "S 2.63 2.47 -1.18", "S -0.83 -3.52 -1.18", "S 0.90 3.52 1.23", "S -2.60 -2.54 1.23", "S -2.61 3.55 1.26", "S -4.38 0.49 1.26"]}, {"charge": -1, "method": "HSE06", "net_spin_μB": 1, "structure": "One Pt lies 0.26 Å outwards from a site of S, with 3 Pt at 2.54 Å. A site of S is empty, and around it Pt–Pt is 3.48 (×2) and 3.57 Å, against 3.53 Å in the perfect sheet. The two sites are 3.19 Å apart.", "largest_moments_μB": ["Pt 0.39", "Pt 0.39", "Pt -0.30", "S 0.29", "S 0.29", "S -0.26", "Pt 0.10"], "Bader_charges_e": ["Pt -0.11"], "one_electron_levels_in_the_gap_eV": {"HSE06": ["0.07 (×2): up, filled, 54% on S, 46% on Pt", "0.13: up, filled, 68% on S, 32% on Pt", "0.20: up, filled, 62% on S, 38% on Pt", "0.74: up, filled, 57% on S, 43% on Pt", "1.16: up, filled, 50% on Pt, 50% on S", "2.49: up, empty, 51% on S, 49% on Pt", "0.01: down, filled, 68% on S, 32% on Pt", "0.09: down, filled, 66% on S, 34% on Pt", "0.13: down, filled, 72% on Pt, 28% on S", "0.16: down, filled, 69% on S, 31% on Pt", "0.21: down, filled, 61% on S, 39% on Pt", "0.88: down, filled, 56% on S, 44% on Pt", "2.48: down, empty, 51% on S, 49% on Pt", "2.56: down, empty, 55% on Pt, 45% on S"], "r²SCAN+rVV10 with spin–orbit coupling": ["0.06 (×2): filled", "0.09 (×2): filled", "0.14 (×2): filled", "0.20 (×2): filled", "0.54 (×2): filled", "0.73: filled", "0.84: filled", "1.19: filled", "1.74: empty", "1.85 (×2): empty"]}, "charge_correction_eV": 0.77, "nearest_atoms": ["Pt -0.87 0.50 1.52", "Pt -2.64 1.52 0.02", "Pt 2.60 -1.50 0.04", "Pt 0.91 1.53 0.04", "Pt -0.88 -1.55 0.04", "S -0.86 2.50 -1.16", "S -2.60 -0.51 -1.16", "S 0.87 -2.51 1.22", "S 2.61 0.50 1.22", "S 2.61 -3.53 -1.20", "S 4.36 -0.50 -1.20", "S -2.64 3.56 1.24", "S -4.40 0.50 1.24", "S 2.64 2.54 -1.21", "S -0.88 -3.56 -1.21", "S 0.87 3.66 1.30", "S -2.74 -2.58 1.30"], "next_states_found": [{"higher_by_eV": {"HSE06": 0.29}, "net_spin_μB": 3, "structure": "One Pt lies 0.23 Å outwards from a site of S, with 3 Pt at 2.53 Å. A site of S is empty, and around it Pt–Pt is 3.55 (×2) and 3.60 Å, against 3.53 Å in the perfect sheet. The two sites are 3.19 Å apart."}]}], "run_times": ["r²SCAN+rVV10 single point in our DFT code (36 atoms): 13 s on 4 vCPUs (AMD EPYC).", "r²SCAN+rVV10 rough relaxations of the search, up to eight in turn, in our DFT code, 16 runs (35 atoms): 26 to 864 s each on 4 vCPUs (AMD EPYC 9755).", "relaxations with a learned potential, and not DFT (35 atoms): 5 s on one shared H100.", "r²SCAN+rVV10 single point in our DFT code, 7 runs (74 to 75 atoms): 23 to 136 s each on 16 vCPUs (AMD EPYC, AMD EPYC 9755).", "r²SCAN+rVV10 relaxation in our DFT code, 9 runs (74 atoms): 77 to 187 s each on 16 vCPUs (AMD EPYC 9755).", "HSE06 single point in our DFT code (75 atoms): 12 s on one H200.", "HSE06 relaxation in our DFT code, 12 runs (74 atoms): 10 to 27 s each on one H100.", "HSE06 search for a lower electronic state in our DFT code, 5 runs (74 atoms): 19 to 28 s each on one H100.", "r²SCAN+rVV10 search for a lower electronic state in our DFT code, 6 runs (74 atoms): 233 to 839 s each on 16 vCPUs (AMD EPYC 9755).", "screened hybrid single point in our DFT code (75 atoms): 20 s on one H200.", "screened hybrid single point with a search for a lower electronic state in our DFT code, 5 runs (74 atoms): 30 to 66 s each on one H100.", "rev-vdW-DF2 single point in our DFT code (75 atoms): 12 s on 16 vCPUs (AMD EPYC).", "rev-vdW-DF2 relaxation with a search for a lower electronic state in our DFT code, 5 runs (74 atoms): 59 to 170 s each on 16 vCPUs (AMD EPYC 9755).", "r²SCAN+rVV10 spin–orbit single point in our DFT code (75 atoms): 12 s on one H200.", "r²SCAN+rVV10 spin–orbit single point with a search for a lower electronic state in our DFT code, 5 runs (74 atoms): 14 to 33 s each on one H100."]}